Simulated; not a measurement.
{"formula": "FeTeSe", "space_group": "P2/m", "property": "band gap", "method": {"name": "HSE06, without phonons or spin–orbit coupling", "program": "dft", "known_error": "In our tests HSE06 left no gap in two magnets that are measured to have one of about 1 eV or more."}, "notes": ["The calculation keeps the crystal's symmetry, so it could miss a gap that needs orbitals or charges to order, or atoms to pair.", "The remaining notes are on the crystal's structure and ground state.", "Without a U, r²SCAN can turn an insulating sulfide or selenide with moments into a metal, as r²SCAN did GaV₄S₈ in our tests, though most such metals had no gap in HSE06 either.", "r²SCAN can give a metal moments that are too large, or that the real one lacks, and can choose the wrong order."], "caution": "Some of these results are doubtful; see the notes after them.", "values": {"band_gap_eV": 0.0}, "structure": {"cell": {"a": 5.676, "b": 3.718, "c": 6.671, "beta": 101.2}, "sites": [["Fe", "1a", 0, 0, 0], ["Fe", "1h", 0.5, 0.5, 0.5], ["Te", "2m", 0.2131, 0, 0.6437], ["Se", "2n", 0.2678, 0.5, 0.1517]], "relaxed_in": "r²SCAN", "starting_structure": "a calculated one from the Open Quantum Materials Database"}, "ground_state": {"method": "r²SCAN", "program": "dft", "energy_above_hull_meV_per_atom": 119, "band_gap_eV": 0.0, "band_gap_with_spin_orbit_eV": 0.0, "magnetic_order": "ferrimagnetic"}, "notes_on_the_results": {"notes": ["Neither spin has a gap at the Fermi level in HSE06.", "HSE06's state is the lower of two that were found with the d or f orbitals filled differently, by 12 meV per atom."]}, "run_times": {"this_property": ["HSE06 single point with band energies, 2 runs (6 atoms, 120 k-points, bands at 9 k-points, spin-polarised): 84 s to 4.0 min each on 16 vCPUs (Intel Xeon).", "PBEsol+U single point, 2 runs (6 atoms, 24 k-points, spin-polarised): 11 to 15 s each on 4 vCPUs (Intel Xeon).", "PBEsol+U search for the lowest filling of the orbitals (6 atoms, 24 k-points, spin-polarised, light settings): 2.9 min on 4 vCPUs (Intel Xeon).", "Together these used 1.7 vCPU-hours."]}}